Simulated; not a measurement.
{"formula": "La6AuN", "space_group": "R-3", "property": "plasma frequency and Fermi velocity", "method": {"name": "r²SCAN", "program": "The DFT code and BoltzTraP2 26.3.1", "known_error": "In our tests on 28 metals, its plasma frequencies missed the measured ones by 13% in the median and were mostly too high, most of all in the magnets Fe and FeSn, at 1.7 and 2.6 times the measured."}, "notes": ["BoltzTraP2 interpolated the bands from 3554 irreducible k-points. The sums over the Fermi surface are at 300 K, without spin–orbit coupling. The plasma frequency is Drude's, unscreened. All electrons are taken to have one mean free path λ, which isn't calculated. Correlations that make electrons heavier are left out.", "These are the figures of the magnetic order that is given, and can change much with that order."], "caution": "The crystal's structure or ground state is in some doubt; see the notes after the results.", "values": {"plasma_frequency_eV": 1.82, "rms_fermi_velocity_1e5_m_per_s": 2.47, "resistivity_times_mean_free_path_1e-16_ohm_m2": 39.9, "lowest_plasma_frequency_eV": 1.73, "highest_plasma_frequency_eV": 1.98, "resistivity_times_mean_free_path_along_best_axis_1e-16_ohm_m2": 35.4, "resistivity_times_mean_free_path_along_worst_axis_1e-16_ohm_m2": 42.6, "spin_polarisation_of_current_percent": 6}, "structure": {"cell": {"a": 6.827, "c": 19.518}, "sites": [["La", "18f", 0.016, 0.366, 0.0925], ["Au", "3a", 0, 0, 0], ["N", "3b", 0, 0, 0.5]], "relaxed_in": "r²SCAN", "starting_structure": "a calculated one from the Alexandria database"}, "ground_state": {"method": "r²SCAN", "program": "dft", "energy_above_hull_meV_per_atom": 90, "magnetic_order": "ferromagnetic"}, "notes_on_the_results": {"notes": ["The plasma frequency is 1.73 eV in the ab plane and 1.98 along c, with a root mean square of 1.82.", "The resistivity times λ is 42.6 × 10⁻¹⁶ Ω m² in the ab plane and 35.4 along c, with a harmonic mean of 39.9.", "The mean plasma frequency is 1.32 eV for the majority spin and 1.25 eV for the minority spin, which add in squares. In these sums the two spins have 0.34 and 0.34 states per eV and atom, with root-mean-square velocities of 2.55 and 2.38 × 10⁵ m/s. With one relaxation time, the current's spin polarisation is 6%, in favour of the majority spin.", "The remaining notes are on the crystal's structure and ground state.", "DFT often gives a metal weak moments that the real one lacks, so this one's may not be real."]}, "run_times": {"this_property": ["r²SCAN single point with band energies, 12 runs (8 atoms, 432 k-points, spin-polarised): from 38 s to 1.9 min (both of those: bands at 320 k-points) on 16 vCPUs, summing to 15 min.", "BoltzTraP2, band interpolation and Boltzmann transport, 4 runs (8 atoms): from 4 s (13 bands, 56 irreducible k-points) to 9 s (14 bands, 1,074 irreducible k-points) on 4 vCPUs (Intel Xeon), summing to 23 s.", "BoltzTraP2, band interpolation and Boltzmann transport (8 atoms, 14 bands, 3,554 irreducible k-points): 45 s on 32 vCPUs (AMD EPYC).", "Together these used 4.4 vCPU-hours."]}}